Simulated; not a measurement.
{"formula": "Se", "space_group": "C222_1", "property": "second-order optical susceptibility", "method": {"name": "r²SCAN perturbation theory to third order, for the electrons at low frequency with the ions held, on the structure from r²SCAN+rVV10", "program": "The DFT code, with our own scripts for the figures over directions", "known_error": "In our tests on CdTe, ZnGeP₂, GaAs and ZnO, whose gaps in r²SCAN are under 1.5 eV, the largest entries were 1.2, 1.2, 1.35 and 3.2 times those measured with infrared light (ZnO's by Zu et al., arXiv:2304.14532), and a smaller entry was far rougher."}, "notes": ["The response has local fields but no excitons, and keeps r²SCAN's own gap, which is about 1.5 eV on its k-mesh, though a mesh can miss the band edges.", "d is half of χ⁽²⁾, in Voigt's notation with x, y and z along a, b and c. Symmetry, and Kleinman's at low frequency, gives the entries that aren't listed, and all change sign in the inverted crystal.", "A powder's d is Kurtz and Perry's root mean square over orientations, which ignores phase matching. The largest d is a size, without its sign.", "The remaining notes are on the crystal's structure and ground state.", "The crystal's relaxation began in space group C2 with 4 atoms in the primitive cell, and ended within 0.03 Å of the higher symmetry of space group C222_1.", "The gap in r²SCAN+rVV10 is typically 20 to 30% too narrow, by our tests."], "caution": "The crystal's structure or ground state is in some doubt; see the notes after the results.", "structure": {"cell": {"a": 5.477, "b": 8.5, "c": 5.02}, "sites": [["Se", "8c", 0.1932, 0.1049, 0.1689]], "relaxed_in": "r²SCAN+rVV10", "starting_structure": "a calculated one from the Alexandria database"}, "values": {"powder_d_pm_per_V": 33.7, "largest_d_with_pump_and_harmonic_polarised_alike_pm_per_V": 46.1, "light_polarised_for_that_d": "at θ = 55° from z and φ = 45° from x", "d_pm_per_V": {"d14": 39.9}, "refractive_indices_for_light_polarised": {"along a": 2.758, "along b": 2.535, "along c": 3.108}, "miller_ratio_pm_per_V": 0.103}, "measured": ["Measured on Se (hexagonal, P3121): refractive index 2.5 (in the basal plane, absorption-edge study).", "Measured on Se (trigonal, class 32, P3121): refractive index 3.41 (single crystal, at 10600 nm, along c).", "Measured on Se (P3121): refractive index 3 (at 589 nm, in the basal plane, 298 K).", "Measured on Se (trigonal, P3121): refractive index 3.573 (single crystal, at 1150 nm, along c, 296 K).", "Measured on Se (trigonal, class 32, P3121): refractive index 2.737 (single crystal, at 1150 nm, in the basal plane).", "Measured on Se (trigonal, class 32, P3121): refractive index 3.573 (single crystal, at 1150 nm, along c)."], "ground_state": {"method": "r²SCAN+rVV10", "program": "dft", "energy_above_hull_meV_per_atom": 39, "magnetic_order": "none"}, "notes_on_the_results": {"notes": ["Miller's ratio is the powder's d over the cube of the mean linear susceptibility. The run bounds its own numerical error at 0.05 pm/V in an entry of d.", "The remaining notes are on the crystal's structure and ground state.", "Another structure of this formula, a measured one (COD 9008579) in space group P3_221, lies 39 meV per atom below the crystal."]}, "run_times": {"this_property": ["r²SCAN DFPT Raman tensors and χ⁽²⁾ with their ground state (4 atoms, 5×5×5 k-mesh, 10×10×10 k-mesh for the density and further k-points of its own for the field's response): 3.4 min on 16 vCPUs (Intel Xeon)."]}}